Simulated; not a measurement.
{"formula": "SrWO4", "space_group": "I4_1/a", "property": "formation and cohesive energy", "units": {"formation energy": "eV per atom", "cohesive energy": "eV per atom"}, "notes": ["These energies are for 0 K, without zero-point motion, and without spin–orbit coupling unless their method names it.", "The starting structure is a calculated one from the Materials Project, with 12 atoms in the primitive cell.", "The ground states with a U are in PBE+U (U = 6.2 eV on W).", "A method without structure_from relaxed the crystal itself. Its time sums all of its runs on this crystal, with any search of magnetic orders. A method with structure_from starts from that ground state, whose runs its time leaves out, and so does one with relaxed_again_from, which then relaxes the crystal by its own method. Runs on elements and free atoms, which many crystals share, are mostly left out too. Machines differ, so like runs' times can differ severalfold. K-points are counted before symmetry."], "calculated": {"learned potentials": [{"method": "PET-MAD (a learned potential that was trained on r²SCAN), at its own relaxed structure and not DFT's", "program": "UPET 0.3.1; MACE 0.3.16; ASE 3.30", "values": {"formation energy": -2.902}, "vCPU_hours": 0.8, "longest_run": "The learned potentials MACE-MPA-0, PET-MAD, PET-OMat and PET-OMATPES, relaxation in each (32 atoms): 97 s on 4 vCPUs (AMD EPYC)", "time_is_shared_with": ["PET-OMATPES"]}, {"method": "PET-OMATPES (a learned potential that was trained on r²SCAN), at its own relaxed structure and not DFT's", "program": "UPET 0.3.1; MACE 0.3.16; ASE 3.30", "values": {"formation energy": -2.836}, "vCPU_hours": 0.8, "longest_run": "The learned potentials MACE-MPA-0, PET-MAD, PET-OMat and PET-OMATPES, relaxation in each (32 atoms): 97 s on 4 vCPUs (AMD EPYC)", "time_is_shared_with": ["PET-MAD"]}], "the local density approximation": [{"method": "LDA", "program": "our DFT code", "notes": ["Its PAW files were made for PBE, and in tests two programs' LDA formation energies typically differed by 0.01 eV per atom, and by 0.02 in oxides."], "values": {"formation energy": -2.961}, "vCPU_hours": 0.046, "longest_run": "Our DFT code, LDA single point (12 atoms, 245 k-points): 16 s on 4 vCPUs (Intel Xeon)"}], "GGAs": [{"method": "BLYP", "program": "our DFT code", "values": {"formation energy": -2.87}, "vCPU_hours": 0.052, "longest_run": "Our DFT code, BLYP single point with band energies (12 atoms, 4×4×4 k-mesh, bands at 49 k-points): 17 s on 4 vCPUs (Intel Xeon)"}, {"method": "PBE", "program": "VASP 6.6.1", "values": {"formation energy": -2.681}}, {"method": "PBE", "program": "our DFT code", "values": {"formation energy": -2.685}, "vCPU_hours": 0.052, "longest_run": "Our DFT code, PBE relaxation (12 atoms, 75 k-points, 6 steps): 16 s on 4 vCPUs (Intel Xeon)"}, {"method": "PBEsol", "program": "our DFT code", "values": {"formation energy": -2.712}, "vCPU_hours": 0.056, "longest_run": "Our DFT code, PBEsol relaxation (12 atoms, 75 k-points, 5 steps): 15 s on 4 vCPUs (Intel Xeon)"}, {"method": "PBEsol", "program": "VASP 6.6.1", "values": {"formation energy": -2.712}}, {"method": "revPBE", "program": "our DFT code", "values": {"formation energy": -2.56}, "vCPU_hours": 0.054, "longest_run": "Our DFT code, revPBE single point with band energies (12 atoms, 4×4×4 k-mesh, bands at 49 k-points): 18 s on 4 vCPUs (Intel Xeon)", "notes_on_the_results": {"notes": ["Its formation energy is from fcc Sr (space group Fm-3m, ferromagnetic in revPBE, unlike the real metal), bcc W (space group Im-3m) and O₂ molecules."]}}, {"method": "RPBE", "program": "our DFT code", "values": {"formation energy": -2.562}, "vCPU_hours": 0.047, "longest_run": "Our DFT code, RPBE single point (12 atoms, 75 k-points, spin-polarised): 15 s on 4 vCPUs (Intel Xeon)", "notes_on_the_results": {"notes": ["Its formation energy is from fcc Sr (space group Fm-3m, ferromagnetic in RPBE, unlike the real metal), bcc W (space group Im-3m) and O₂ molecules."]}}], "GGAs with dispersion forces": [{"method": "BEEF-vdW", "program": "VASP 6.6.1", "values": {"formation energy": -2.746}}, {"method": "optB86b-vdW", "program": "VASP 6.6.1", "values": {"formation energy": -2.84}}, {"method": "optB88-vdW", "program": "VASP 6.6.1", "values": {"formation energy": -2.946}}, {"method": "PBE+D3", "program": "our DFT code", "values": {"formation energy": -2.714}, "vCPU_hours": 0.058, "longest_run": "Our DFT code, PBE+D3 relaxation (12 atoms, 75 k-points, 6 steps): 16 s on 4 vCPUs (Intel Xeon)"}, {"method": "rev-vdW-DF2", "program": "VASP 6.6.1", "values": {"formation energy": -2.829}}, {"method": "revPBE+D3", "program": "our DFT code", "values": {"formation energy": -2.619}, "vCPU_hours": 0.049, "longest_run": "Our DFT code, revPBE+D3 relaxation (12 atoms, 75 k-points, 6 steps): 15 s on 4 vCPUs (Intel Xeon)"}, {"method": "rVV10", "program": "VASP 6.6.1", "values": {"formation energy": -2.879}}, {"method": "vdW-DF-cx", "program": "VASP 6.6.1", "values": {"formation energy": -2.762}}, {"method": "vdW-DF2", "program": "VASP 6.6.1", "values": {"formation energy": -3.073}}, {"method": "vdW-DF3-opt2", "program": "VASP 6.6.1", "values": {"formation energy": -2.86}}, {"method": "BEEF-vdW, with its ensemble's spread", "program": "VASP 6.6.1", "relaxed_again_from": "r²SCAN", "uncertainty_of_the_calculation": {"formation energy": 0.26}, "values": {"formation energy": -2.746}}], "meta-GGAs": [{"method": "LAK", "program": "VASP 6.6.1", "values": {"formation energy": -2.984}}, {"method": "MS2", "program": "VASP 6.6.1", "values": {"formation energy": -2.685}}, {"method": "revTPSS", "program": "VASP 6.6.1", "notes": ["In our tests this functional took one or more elements, which it isn't run on, to energies that seem too low by over 0.1 eV per atom. A compound could do the same."], "values": {"formation energy": -2.624}}, {"method": "r²SCAN", "program": "our DFT code", "values": {"formation energy": -2.89, "cohesive energy": 6.41}, "vCPU_hours": 0.042, "longest_run": "Our DFT code, r²SCAN single point with band energies (12 atoms, 75 k-points, bands at 49 k-points): 12 s on 4 vCPUs (AMD EPYC)"}, {"method": "r²SCAN", "program": "VASP 6.6.1", "values": {"formation energy": -2.892, "cohesive energy": 6.39}}, {"method": "r²SCAN", "program": "ABINIT 10.8.3", "notes": ["With this program's PAW files, the formation energies of some oxides, nitrides and fluorides lay 0.04 to 0.07 eV per atom from another program's in tests."], "values": {"formation energy": -2.873}}, {"method": "r²SCAN+D3", "program": "our DFT code", "values": {"formation energy": -2.908}, "vCPU_hours": 0.066, "longest_run": "Our DFT code, r²SCAN+D3 single point (12 atoms, 245 k-points): 18 s on 4 vCPUs (Intel Xeon)", "notes_on_the_results": {"notes": ["Its formation energy is from fcc Sr (space group Fm-3m, ferromagnetic in r²SCAN+D3, unlike the real metal; the moments lower it by about 8 meV per atom), bcc W (space group Im-3m) and O₂ molecules."]}}, {"method": "r²SCAN+D4", "program": "our DFT code", "values": {"formation energy": -2.919}, "vCPU_hours": 0.079, "longest_run": "Our DFT code, r²SCAN+D4 relaxation (12 atoms, 75 k-points, 5 steps): 19 s on 4 vCPUs (Intel Xeon)", "notes_on_the_results": {"notes": ["Its formation energy is from fcc Sr (space group Fm-3m, ferromagnetic in r²SCAN+D4, unlike the real metal; the moments lower it by about 8 meV per atom), bcc W (space group Im-3m) and O₂ molecules."]}}, {"method": "r²SCAN+rVV10", "program": "our DFT code", "values": {"formation energy": -2.923, "cohesive energy": 6.55}, "vCPU_hours": 0.093, "longest_run": "Our DFT code, r²SCAN+rVV10 single point (12 atoms, 75 k-points, spin-polarised): 18 s on 4 vCPUs (Intel Xeon)", "notes_on_the_results": {"notes": ["Its formation energy is from fcc Sr (space group Fm-3m, ferromagnetic in r²SCAN+rVV10, unlike the real metal; the moments lower it by about 8 meV per atom), bcc W (space group Im-3m) and O₂ molecules."]}}, {"method": "SCAN", "program": "VASP 6.6.1", "values": {"formation energy": -2.883}, "notes_on_the_results": {"notes": ["Its formation energy is from fcc Sr (space group Fm-3m, ferromagnetic in SCAN, unlike the real metal), bcc W (space group Im-3m) and O₂ molecules."]}}, {"method": "r²SCAN+rVV10, corrected for spin–orbit coupling", "program": "our DFT code", "structure_from": "r²SCAN+rVV10", "spin_orbit_shift_from": {"formation energy": "r²SCAN+rVV10+SOC in our DFT code", "cohesive energy": "r²SCAN+rVV10+SOC in our DFT code"}, "values": {"formation energy": -2.914}, "vCPU_hours": 0.031, "longest_run": "Our DFT code, r²SCAN+rVV10+SOC single point with band energies (12 atoms, 32 k-points, bands at 6 k-points): 7 s on 16 vCPUs (AMD EPYC)", "notes_on_the_results": {"notes": ["Its formation energy is from fcc Sr (space group Fm-3m, ferromagnetic in r²SCAN+rVV10, unlike the real metal; the moments lower it by about 8 meV per atom), bcc W (space group Im-3m) and O₂ molecules."]}}, {"method": "r²SCAN, corrected for spin–orbit coupling", "program": "our DFT code", "structure_from": "r²SCAN", "spin_orbit_shift_from": {"formation energy": "r²SCAN+SOC in our DFT code", "cohesive energy": "r²SCAN+SOC in our DFT code"}, "values": {"formation energy": -2.881}, "vCPU_hours": 0.0078, "longest_run": "Our DFT code, r²SCAN+SOC single point with band energies (12 atoms, 32 k-points, bands at 6 k-points): 7 s on 4 vCPUs (AMD EPYC)"}], "functionals with a Hubbard U": [{"method": "PBE+U", "program": "our DFT code", "is_fitted_to_such_measurements": true, "notes": ["The reference energies of O₂, F₂, Cl₂ and each metal with a U, and most values of U, were fitted to measured formation enthalpies, which may have included this crystal's."], "values": {"formation energy": -2.787}, "vCPU_hours": 0.062, "longest_run": "Our DFT code, PBE+U single point with band energies (12 atoms, 200 k-points, bands at 49 k-points): 24 s on 4 vCPUs (Intel Xeon)"}], "hybrid functionals": [{"method": "B3LYP", "program": "our DFT code", "values": {"formation energy": -2.915}, "vCPU_hours": 0.36, "longest_run": "Our DFT code, B3LYP single point with band energies (12 atoms, 32 k-points, bands at 1 k-point): 42 s on 16 vCPUs (Intel Xeon)"}, {"method": "HSE06", "program": "our DFT code", "values": {"formation energy": -2.688}, "vCPU_hours": 0.19, "longest_run": "Our DFT code, HSE06 relaxation (12 atoms, 16 k-points, 5 steps): 14 s on 16 vCPUs (Intel Xeon)", "notes_on_the_results": {"notes": ["Its formation energy is from fcc Sr (space group Fm-3m, ferromagnetic in the lowest state that our search found in HSE06, unlike the real metal; the moments lower it by about 5 meV per atom), bcc W (space group Im-3m) and O₂ molecules."]}}, {"method": "HSE06", "program": "VASP 6.6.1", "values": {"formation energy": -2.691}}, {"method": "HSE06+D3", "program": "our DFT code", "values": {"formation energy": -2.694}, "vCPU_hours": 0.24, "longest_run": "Our DFT code, r²SCAN+rVV10 single point (12 atoms, 245 k-points): 19 s on 4 vCPUs (Intel Xeon)", "notes_on_the_results": {"notes": ["Its formation energy is from fcc Sr (space group Fm-3m, ferromagnetic in the lowest state that our search found in HSE06+D3, unlike the real metal; the moments lower it by about 5 meV per atom), bcc W (space group Im-3m) and O₂ molecules."]}}, {"method": "HSEsol", "program": "our DFT code", "values": {"formation energy": -2.733}, "vCPU_hours": 0.53, "longest_run": "Our DFT code, HSEsol relaxation (12 atoms, 16 k-points, 6 steps): 69 s on 16 vCPUs (Intel Xeon)", "notes_on_the_results": {"notes": ["Its formation energy is from fcc Sr (space group Fm-3m, ferromagnetic in the lowest state that our search found in HSEsol, unlike the real metal), bcc W (space group Im-3m) and O₂ molecules."]}}, {"method": "PBE0", "program": "our DFT code", "values": {"formation energy": -2.702}, "vCPU_hours": 0.27, "longest_run": "Our DFT code, PBE0 single point with band energies (12 atoms, 32 k-points, bands at 1 k-point): 31 s on 16 vCPUs (Intel Xeon)"}, {"method": "r²SCAN0", "program": "our DFT code", "values": {"formation energy": -2.835}, "vCPU_hours": 0.27, "longest_run": "Our DFT code, r²SCAN0 relaxation (12 atoms, 16 k-points, 5 steps): 29 s on 16 vCPUs (Intel Xeon)", "notes_on_the_results": {"notes": ["Its formation energy is from fcc Sr (space group Fm-3m, ferromagnetic in the lowest state that our search found in r²SCAN0, unlike the real metal), bcc W (space group Im-3m) and O₂ molecules."]}}, {"method": "r²SCANh", "program": "our DFT code", "values": {"formation energy": -2.868}, "vCPU_hours": 0.23, "longest_run": "Our DFT code, r²SCANh relaxation (12 atoms, 16 k-points, 4 steps): 23 s on 16 vCPUs (AMD EPYC)", "notes_on_the_results": {"notes": ["Its formation energy is from fcc Sr (space group Fm-3m, ferromagnetic in the lowest state that our search found in r²SCANh, unlike the real metal; the moments lower it by about 15 meV per atom), bcc W (space group Im-3m) and O₂ molecules."]}}, {"method": "HSE06, corrected for spin–orbit coupling", "program": "our DFT code", "structure_from": "HSE06", "spin_orbit_shift_from": {"formation energy": "r²SCAN+SOC in our DFT code"}, "values": {"formation energy": -2.679}, "vCPU_hours": 0.15, "longest_run": "Our DFT code, HSE06+SOC single point (12 atoms, 3×3×3 k-mesh): 31 s on 16 vCPUs (AMD EPYC)", "notes_on_the_results": {"notes": ["Its formation energy is from fcc Sr (space group Fm-3m, ferromagnetic in the lowest state that our search found in HSE06, unlike the real metal; the moments lower it by about 5 meV per atom), bcc W (space group Im-3m) and O₂ molecules."]}}], "the RPA": [{"method": "RPA", "program": "VASP 6.6.1", "structure_from": "r²SCAN", "uncertainty_of_the_calculation": {"formation energy": 0.03, "cohesive energy": 0.05}, "notes": ["The RPA's orbitals, r²SCAN's and not PBEsol's, were chosen here partly because they matched measured energies and volumes slightly better, in tests that may have included this crystal."], "values": {"formation energy": -2.81, "cohesive energy": 6.11}}], "quantum Monte Carlo and coupled clusters": [{"method": "AFQMC", "program": "Our DFT code; VASP 6.6.1", "structure_from": "r²SCAN", "uncertainty_of_the_calculation": {"cohesive energy": 0.1}, "notes": ["Our DFT code calculated the energy by auxiliary-field quantum Monte Carlo (AFQMC) for the structure that r²SCAN relaxed, in a supercell of 12 atoms at one k-point, with a basis made from PBEsol's orbitals. VASP carried it to the infinite crystal by the random-phase approximation (RPA) on Hartree–Fock orbitals."], "values": {"cohesive energy": 6.41}}, {"method": "diffusion Monte Carlo", "program": "QMCPACK 4.4.0; Quantum ESPRESSO 7.5", "structure_from": "r²SCAN", "uncertainty_of_the_calculation": {"cohesive energy": 0.09}, "notes": ["In our tests, compounds of Nb, Mo, Rh, Pd, W and Pt were bound too weakly, by up to 1.5 eV for each such atom, so the cohesive energy of SrWO₄ may be up to 0.25 eV per atom too low, beyond its error.", "Spin–orbit coupling, which is left out, lowers the free atoms by about 0.06 eV per atom, by measured or calculated levels, so the cohesive energy of SrWO₄ is too high by up to about that much, here and in a functional alike."], "values": {"cohesive energy": 6.3}}]}, "without_a_value": [{"methods": ["AM05 in VASP"], "why": "It ran, and gave no value of this that we count. Its report says: Elemental O couldn't be calculated in AM05, so there is no formation energy."}, {"methods": ["r²SCAN-L in VASP"], "why": "Our set-up doesn't run it."}, {"methods": ["OFR2 in VASP"], "why": "Our set-up doesn't run it."}], "notes_on_the_results": {"notes_on_several_methods": [{"methods": ["r²SCAN", "r²SCAN, corrected for spin–orbit coupling"], "note": "Its formation energy is from fcc Sr (space group Fm-3m, ferromagnetic in r²SCAN, unlike the real metal; the moments lower it by about 8 meV per atom), bcc W (space group Im-3m) and O₂ molecules."}]}}